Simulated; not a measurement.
{"formula": "Cr2P", "space_group": "Pnma", "property": "electric field gradients and quadrupole couplings", "method": {"name": "r²SCAN", "program": "dft", "known_error": "In our tests on 74 crystals, none a known magnet or with a U, 83 quadrupole couplings lay typically 10% from the measured ones, but small ones can be far off, and in four salts with nearly degenerate d orbitals Fe's Mössbauer splittings were mostly 1.6 to 3 times too large."}, "notes": ["The gradients are for atoms at rest. Vzz is the tensor's principal value of largest size. A coupling is the size of eQVzz/h, for the isotope's tabulated quadrupole moment Q (Stone, IAEA, INDC(NDS)-0833, 2021). A site's number counts its element's sites in the structure's order.", "The remaining notes are on the crystal's structure and ground state.", "r²SCAN puts the magnetic metals Cr, Fe and Co too low in energy beside many of their compounds, so one that has been made can seem unstable, most of all where that element is among its competing phases.", "A non-collinear magnetic order, of which none was calculated, may be lower.", "r²SCAN can give a metal moments that are too large, or that the real one lacks, and can choose the wrong order.", "r²SCAN's large moments on Cr made several metals' volumes over 5% too large in our tests."], "caution": "Some of these results are doubtful; see the notes after them.", "structure": {"cell": {"a": 6.04, "b": 3.586, "c": 7.085}, "sites": [["Cr", "4c", 0.0309, 0.25, 0.1652], ["Cr", "4c", 0.1403, 0.25, 0.5526], ["P", "4c", 0.2574, 0.25, 0.8606]], "relaxed_in": "r²SCAN", "starting_structure": "a calculated one from the Open Quantum Materials Database"}, "values": {"sites": {"Cr1": {"Vzz_1e21_V_per_m2": 1.67, "asymmetry": 0.26, "isotope": "53Cr", "quadrupole_coupling_size_MHz": 6.07, "highest_NQR_line_MHz": 3.07}, "Cr2": {"Vzz_1e21_V_per_m2": 1.76, "asymmetry": 0.98, "isotope": "53Cr", "quadrupole_coupling_size_MHz": 6.37, "highest_NQR_line_MHz": 3.66}, "P": {"Vzz_1e21_V_per_m2": -3.03, "asymmetry": 0.48}}}, "ground_state": {"method": "r²SCAN", "program": "dft", "energy_above_hull_meV_per_atom": 22, "magnetic_order": "antiferromagnetic"}, "notes_on_the_results": {"notes": ["By Löwdin's projections, Cr1's d orbitals hold 5.11 electrons, and dxy + dx²−y² − (dxz + dyz)/2 − dz² is +0.08, with z along the axis of Vzz; Cr2's d orbitals hold 5.29 electrons, and dxy + dx²−y² − (dxz + dyz)/2 − dz² is +0.10, with z along the axis of Vzz. These counts move charge from anions to cations, so they compare only between sites with like neighbours, and to about 0.03 electron. A positive imbalance makes Vzz more positive, but uneven p orbitals, which aren't counted, often outweigh it.", "At P, a coarser mesh of k-points may change the gradient by up to a quarter, or by 0.04 × 10²¹ V/m² where it is small.", "The gradients are those of the magnetic state, whose order, uneven filling of the orbitals or slight distortion can give a site a gradient or an asymmetry that the structure's symmetry forbids. Where it makes a site's atoms differ, the largest is given. Vzz runs from +1.18 to +1.67 at Cr1, from ±0.41 to 1.76 at Cr2 and from −3.03 to +2.73 at P. An NQR line leaves out the hyperfine field of that order, which would split it.", "Where the asymmetry is near 1, Vzz's sign and axis say little.", "The remaining notes are on the crystal's structure and ground state.", "The crystal lies 22 meV per atom above another structure of this formula, one from the Materials Project in space group P-62m.", "In its magnetic order, a distortion strains the crystal by up to 1.3% and shifts atoms by up to 0.06 Å, which is averaged out in the structure that is given."]}, "run_times": {"this_property": ["r²SCAN single point with electric field gradients, 2 runs (24 atoms, spin-polarised): 63 s (288 k-points) and 3.1 min (616 k-points) on 16 vCPUs (Intel Xeon).", "r²SCAN single point (24 atoms, 324 k-points, spin-polarised): 1.8 min on 16 vCPUs (Intel Xeon).", "Together these used 95 vCPU-minutes."]}}